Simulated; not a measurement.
{"formula": "Ba2Zn3Ga2", "space_group": "C2/m", "property": "plasma frequency and Fermi velocity", "method": {"name": "r²SCAN", "program": "The DFT code and BoltzTraP2 26.3.1", "known_error": "In our tests on 28 metals, its plasma frequencies missed the measured ones by 13% in the median and were mostly too high, most of all in the magnets Fe and FeSn, at 1.7 and 2.6 times the measured."}, "notes": ["BoltzTraP2 interpolated the bands from 853 irreducible k-points. The sums over the Fermi surface are at 300 K, without spin–orbit coupling. The plasma frequency is Drude's, unscreened. All electrons are taken to have one mean free path λ, which isn't calculated. Correlations that make electrons heavier are left out.", "These are the figures of the magnetic order that is given, and can change much with that order."], "caution": "The crystal's structure or ground state is in some doubt; see the notes after the results.", "structure": {"cell": {"a": 12.541, "b": 4.291, "c": 7.093, "beta": 102.75}, "sites": [["Ba", "4i", 0.3194, 0, 0.2714], ["Zn", "2a", 0, 0, 0], ["Zn", "4i", 0.0462, 0, 0.3611], ["Ga", "4i", 0.4087, 0, 0.8289]], "relaxed_in": "r²SCAN", "starting_structure": "a calculated one from the Alexandria database"}, "values": {"plasma_frequency_eV": 2.95, "rms_fermi_velocity_1e5_m_per_s": 3.7, "resistivity_times_mean_free_path_1e-16_ohm_m2": 24.2, "lowest_plasma_frequency_eV": 1.51, "highest_plasma_frequency_eV": 4.32, "resistivity_times_mean_free_path_along_best_axis_1e-16_ohm_m2": 12.7, "resistivity_times_mean_free_path_along_worst_axis_1e-16_ohm_m2": 66.7, "spin_polarisation_of_current_percent": 3}, "ground_state": {"method": "r²SCAN", "program": "dft", "energy_above_hull_meV_per_atom": 71, "magnetic_order": "ferromagnetic", "kind_of_order_is_decided_in_this_method": false}, "notes_on_the_results": {"notes": ["The plasma frequency is 4.32 eV along b, 2.29 at 14° from the normal to the ab plane and 1.51 at 14° from a, with a root mean square of 2.95.", "The resistivity times λ is 12.7 × 10⁻¹⁶ Ω m² along b, 33.3 at 17° from the normal to the ab plane and 66.7 at 17° from a, with a harmonic mean of 24.2.", "The mean plasma frequency is 2.12 eV for the majority spin and 2.06 eV for the minority spin, which add in squares. In these sums the two spins have 0.36 and 0.29 states per eV and atom, with root-mean-square velocities of 3.58 and 3.85 × 10⁵ m/s. With one relaxation time, the current's spin polarisation is 3%, in favour of the majority spin.", "The remaining notes are on the crystal's structure and ground state.", "The magnetic order is undecided, since no order with opposed spins was tried. DFT often gives a metal weak moments that the real one lacks, so this one's may not be real."]}, "run_times": {"this_property": ["r²SCAN single point with band energies, 5 runs (7 atoms, 560 k-points, spin-polarised): from 32 s (bands at 121 k-points) to 51 s (bands at 853 k-points) on 16 vCPUs (AMD EPYC), summing to 3.2 min.", "BoltzTraP2, band interpolation and Boltzmann transport, 3 runs (7 atoms): from 4 s (8 bands, 121 irreducible k-points) to 7 s (9 bands, 853 irreducible k-points) on 4 vCPUs (AMD EPYC), summing to 16 s.", "Together these used 53 vCPU-minutes."]}}